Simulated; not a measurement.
{"formula": "RhZn3Ga", "space_group": "P2_13", "property": "Bader charges", "method": {"name": "r²SCAN, with Bader's analysis of the density", "program": "our DFT code", "known_error": "In our tests on over 100 crystals, our DFT code's and VASP's mean charges of an element differed by 0.01 e in the median, and by about 0.3 e at most, in perchlorates, where our DFT code's match a calculation with all the electrons."}, "notes": ["A Bader charge is not an oxidation state: in a salt it's usually smaller, and in an alloy it also counts how the atoms share the space.", "Our own script averages the atoms' charges, and gives any maximum of the density on a bond between two like atoms of a non-metal or metalloid to those atoms.", "Electrons between the atoms, as in an electride, count as an atom's unless the density has a maximum there."], "structure": {"cell": {"a": 6.58}, "sites": [["Rh", "4a", 0.3105, 0.3105, 0.3105], ["Zn", "12b", 0.0405, 0.6218, 0.1983], ["Ga", "4a", 0.9357, 0.9357, 0.9357]], "relaxed_in": "r²SCAN", "starting_structure": "a calculated one from the Alexandria database"}, "values": {"mean_charges_e": {"Rh": -0.95, "Zn": 0.21, "Ga": 0.32}, "mean_basin_volumes_Å3": {"Rh": 17.8, "Zn": 13.5, "Ga": 12.9}}, "ground_state": {"method": "r²SCAN", "program": "our DFT code", "energy_above_hull_meV_per_atom": 37, "magnetic_order": "none"}, "run_times": {"this_property": ["Our DFT code, r²SCAN single point with Bader charges (20 atoms, 432 k-points): 15 s on 16 vCPUs (AMD EPYC)."]}}